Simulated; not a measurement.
{"material": "amorphous SiO₂/largely crystalline HfO₂ with an oxide layer of 75% In and 25% Ta", "family": "dipole layers between amorphous silica and largely crystalline hafnia", "design": {"dopant": "Ta", "codopant": "In", "share": 75}, "added_cations_1e14_per_cm2": {"In": 5.44, "Ta": 1.81}, "method": "Learned potentials made this structure. NEP89 quenched the two films, and PET-MAD relaxed them, and then, with every mass set to 25 u, melted the middle of the stack at 5000 K, held it at 3200 K for 4.5 ps, cooled it to 1400 K in 9 ps and then to 100 K, and relaxed it. r²SCAN at 500 eV (PAW, Γ point, dipole correction) then relaxed it for up to 12 steps, towards 0.12 eV/Å. Atoms tagged 0 stayed where the potentials put them, and those tagged 2 moved as one body. The undoped stacks' and crystalline oxides' values were calculated beforehand in the DFT code, with the same PAW files. A threshold shift is the vacuum step of a blank, which is the same stack with a layer of HfO₂, less this stack's.", "check_against_measurements": "This method missed its check: for six elements, differences between mean shifts were 0.32 V off, where 0.25 was allowed and predicting no change gives 0.44. That supports a large change's direction, and not its size. The other quantities are unchecked. No measured shift was compared for In.", "limits": "There is no silicon channel, gate metal or fixed charge, and the layer was put at the interface by hand. The potentials have no explicit long-range electrostatics. PET-MAD's energies favour large dipoles more than r²SCAN's do, so it probably exaggerates differences between layers. The slab's free faces can set its gap. The melt's height is fixed by an assumed volume for each oxide, which the added thickness mostly repeats.", "note": "This is one small glass. Its step scatters from glass to glass by 0.6 to 1.2 V, depending on the layer, so only the mean of many is a prediction. A state's shares are as the DFT code divides it among the atoms, and another division would give other shares.", "zero_of_the_shifts": "The blank only adds HfO₂ to HfO₂, which should shift nothing, yet its vacuum step lies 0.26 ± 0.05 V from that of the stack with no layer, for an unknown cause. So the zero of these shifts is unsure by about that much, and those from the blank were mostly more negative than the measured ones. This layer's mean shift is negative from the blank and positive from the stack with no layer, so the calculation doesn't show which way it moves a threshold.", "threshold_shift_of_all_cells_V": {"mean": -0.159, "standard_error": 0.066, "cells": 127, "mean_from_the_stack_with_no_layer": 0.106}, "left_out_of_the_mean_because": "the gap was under 0.2 eV", "r2SCAN": {"vacuum_step_hafnia_less_silica_eV": -0.255, "slab_gap_eV": 0.036, "highest_filled_state_shares": {"O": 0.96, "Si": 0.0, "Hf": 0.04, "In": 0.0, "Ta": 0.0}, "lowest_empty_state_shares": {"O": 0.41, "Si": 0.01, "Hf": 0.01, "In": 0.56, "Ta": 0.0}, "threshold_shift_V": -1.036, "largest_force_left_eV_per_angstrom": 0.194, "dopants": {"In": {"effective_coordination_number": 4.4, "oxygen_bond_angstrom": 2.117, "share_of_its_oxygens_on_Si": 0.36, "share_of_its_oxygens_on_Hf": 0.64}, "Ta": {"effective_coordination_number": 5.08, "oxygen_bond_angstrom": 1.946, "share_of_its_oxygens_on_Si": 0.22, "share_of_its_oxygens_on_Hf": 0.56}}, "Si_O_Si_bridges": 42, "oxygens_on_one_Si": 12, "O_O_bonds": 0}, "structure_from_the_learned_potentials": {"cell_angstrom": [10.5, 10.5, 29.0], "elements": "O Si O Si O O O Si Si Si Si O O O O O O O Si O O O O O O O O Si Si O O O Si Si Si Si O O O O O Si O Si Si O O Si O O O Si Si Si O O Si O O O O O O O O O O Si Si O O Si O O O Hf Hf O O O O Hf Hf O O Hf O O O Hf Hf O Hf O O O O O O Hf Hf Hf O Hf Hf O O O O O O O O O Hf Hf Hf O O O O Hf Hf O O O Hf O O Hf O Hf Hf O Hf O O O O Hf O O O O O O O O In O Ta Ta In O O O O In In O O In In O O O", "tags": "0001110010001000011100110010001011000011000011100001111111001111101111101221112211222212211111211122221112111111111222212222221111212121221222221111111111111111111111", "positions_angstrom": [[5.39, 8.342, 5.8], [2.246, 3.444, 5.884], [2.34, 6.485, 7.868], [4.443, 9.872, 11.362], [7.641, 6.528, 16.324], [4.375, 2.766, 14.944], [1.194, 2.421, 5.167], [0.856, 8.887, 6.383], [7.746, 4.61, 10.023], [4.861, 2.137, 6.499], [2.404, 6.354, 6.239], [0.125, 1.775, 7.492], [9.453, 9.432, 10.636], [1.341, 10.381, 5.945], [5.27, 7.155, 8.116], [6.27, 3.005, 6.511], [5.158, 4.375, 8.359], [3.474, 3.282, 10.186], [2.709, 1.951, 10.782], [6.533, 6.6, 13.048], [3.773, 2.955, 5.592], [7.704, 4.504, 8.394], [7.511, 0.487, 10.129], [4.395, 6.59, 11.388], [3.962, 6.274, 5.87], [1.108, 8.76, 7.98], [2.562, 7.961, 10.031], [6.443, 4.4, 7.363], [5.823, 9.786, 6.414], [7.312, 9.922, 5.825], [5.864, 2.442, 10.15], [1.628, 7.661, 5.644], [5.609, 5.736, 12.035], [6.841, 0.335, 13.177], [0.986, 2.712, 8.472], [5.941, 8.342, 8.972], [6.418, 5.698, 6.371], [5.719, 9.681, 8.043], [3.651, 0.63, 10.701], [7.965, 9.659, 12.966], [4.353, 1.982, 8.05], [0.433, 1.247, 5.988], [5.031, 0.62, 5.94], [8.786, 10.09, 6.378], [9.43, 9.195, 12.265], [5.214, 8.893, 10.312], [3.429, 8.948, 12.192], [1.553, 7.498, 8.882], [9.752, 8.802, 6.115], [9.444, 0.815, 5.526], [1.853, 4.984, 5.549], [3.064, 7.506, 11.531], [10.464, 5.138, 10.182], [3.186, 10.19, 16.262], [9.362, 7.629, 12.723], [7.155, 1.142, 17.098], [7.224, 1.915, 10.815], [8.243, 3.134, 10.551], [0.121, 3.906, 9.119], [8.699, 10.322, 7.993], [7.532, 8.338, 9.282], [6.44, 5.213, 10.714], [6.577, 0.654, 14.747], [0.483, 6.55, 9.59], [1.485, 1.778, 9.717], [2.088, 3.343, 7.483], [2.025, 6.751, 12.411], [8.344, 9.761, 9.484], [4.719, 3.061, 9.204], [8.93, 5.592, 10.39], [7.297, 1.7, 12.422], [5.295, 6.881, 6.514], [7.738, 9.349, 17.762], [7.748, 0.496, 23.829], [7.42, 9.246, 22.016], [9.002, 7.738, 17.446], [7.931, 7.296, 14.307], [10.202, 6.079, 17.311], [10.189, 0.501, 23.778], [4.891, 9.252, 21.82], [4.654, 0.497, 16.452], [3.695, 4.593, 17.989], [1.057, 3.996, 22.305], [2.497, 3.995, 23.831], [4.938, 7.501, 23.778], [8.894, 5.746, 23.405], [5.191, 3.023, 17.675], [7.748, 3.996, 23.833], [2.17, 2.246, 22.017], [0.932, 2.095, 16.238], [8.577, 4.682, 16.261], [0.198, 1.798, 18.097], [6.899, 5.636, 19.307], [6.074, 0.473, 20.107], [2.498, 0.495, 23.831], [5.055, 4.428, 12.764], [10.442, 3.833, 16.126], [9.176, 8.49, 15.51], [7.42, 2.247, 22.018], [3.642, 5.745, 23.406], [3.643, 9.244, 23.405], [6.307, 3.998, 22.306], [7.116, 3.539, 15.471], [0.188, 5.79, 19.435], [1.575, 9.289, 19.311], [2.17, 9.246, 22.016], [2.164, 0.547, 15.288], [6.242, 7.523, 20.15], [6.267, 3.969, 20.197], [9.114, 5.628, 14.413], [5.281, 8.871, 17.696], [0.833, 3.988, 20.116], [6.33, 8.45, 15.27], [3.356, 8.493, 19.587], [5.096, 2.238, 19.705], [1.056, 0.496, 22.305], [8.894, 2.247, 23.406], [10.189, 4.001, 23.775], [10.143, 2.253, 21.821], [8.741, 6.657, 19.264], [7.748, 7.496, 23.83], [1.058, 7.496, 22.303], [8.893, 9.246, 23.405], [2.498, 7.495, 23.829], [10.142, 9.255, 21.819], [10.141, 5.755, 21.82], [5.146, 9.122, 19.736], [2.303, 10.068, 17.604], [10.078, 0.655, 15.796], [1.38, 5.595, 16.104], [2.17, 5.745, 22.016], [1.839, 2.286, 19.407], [6.307, 7.496, 22.305], [3.524, 1.116, 19.444], [6.307, 0.496, 22.304], [1.603, 4.465, 14.329], [7.42, 5.745, 22.019], [10.189, 7.501, 23.776], [0.941, 7.455, 20.122], [3.643, 2.245, 23.407], [4.892, 2.252, 21.822], [4.938, 4.0, 23.778], [4.938, 0.498, 23.777], [4.891, 5.755, 21.821], [10.336, 9.107, 18.143], [1.951, 5.637, 18.175], [2.301, 2.351, 12.292], [0.466, 4.652, 11.64], [4.683, 7.254, 16.393], [0.167, 9.913, 12.968], [6.361, 9.895, 16.498], [5.804, 2.347, 15.982], [0.1, 2.722, 12.915], [7.97, 4.442, 18.108], [2.368, 2.973, 17.414], [1.106, 0.508, 20.196], [1.048, 7.24, 15.1], [3.331, 3.816, 13.471], [9.189, 0.426, 17.66], [3.472, 5.589, 16.078], [3.505, 3.649, 19.723], [0.334, 6.105, 13.234], [0.544, 9.397, 14.931], [3.46, 8.741, 15.623], [5.486, 10.421, 12.447], [5.281, 5.91, 18.059]]}, "structure_after_r2SCAN": {"cell_angstrom": [10.5, 10.5, 29.0], "elements": "O Si O Si O O O Si Si Si Si O O O O O O O Si O O O O O O O O Si Si O O O Si Si Si Si O O O O O Si O Si Si O O Si O O O Si Si Si O O Si O O O O O O O O O O Si Si O O Si O O O Hf Hf O O O O Hf Hf O O Hf O O O Hf Hf O Hf O O O O O O Hf Hf Hf O Hf Hf O O O O O O O O O Hf Hf Hf O O O O Hf Hf O O O Hf O O Hf O Hf Hf O Hf O O O O Hf O O O O O O O O In O Ta Ta In O O O O In In O O In In O O O", "tags": "0001110010001000011100110010001011000011000011100001111111001111101111101221112211222212211111211122221112111111111222212222221111212121221222221111111111111111111111", "positions_angstrom": [[5.39, 8.342, 5.8], [2.246, 3.444, 5.884], [2.34, 6.485, 7.868], [4.416, 9.815, 11.363], [7.589, 6.135, 16.151], [4.332, 2.427, 14.836], [1.194, 2.421, 5.167], [0.856, 8.887, 6.383], [7.751, 4.524, 10.01], [4.861, 2.137, 6.499], [2.404, 6.354, 6.239], [0.125, 1.775, 7.492], [9.498, 9.352, 10.584], [1.341, 10.381, 5.945], [5.27, 7.155, 8.116], [6.27, 3.005, 6.511], [5.158, 4.375, 8.359], [3.507, 3.206, 10.225], [2.692, 1.895, 10.78], [6.507, 6.472, 12.904], [3.773, 2.955, 5.592], [7.704, 4.504, 8.394], [7.544, 0.427, 10.151], [4.41, 6.491, 11.23], [3.962, 6.274, 5.87], [1.108, 8.76, 7.98], [2.5, 7.919, 10.091], [6.443, 4.4, 7.363], [5.823, 9.786, 6.414], [7.312, 9.922, 5.825], [5.903, 2.382, 10.12], [1.628, 7.661, 5.644], [5.567, 5.612, 11.931], [6.849, 0.239, 13.105], [0.986, 2.712, 8.472], [5.941, 8.342, 8.972], [6.418, 5.698, 6.371], [5.719, 9.681, 8.043], [3.564, 0.54, 10.721], [7.93, 9.565, 12.819], [4.353, 1.982, 8.05], [0.433, 1.247, 5.988], [5.031, 0.62, 5.94], [8.786, 10.09, 6.378], [9.391, 9.08, 12.204], [5.191, 8.864, 10.302], [3.493, 8.825, 12.228], [1.553, 7.498, 8.882], [9.752, 8.802, 6.115], [9.444, 0.815, 5.526], [1.853, 4.984, 5.549], [3.116, 7.41, 11.524], [10.409, 5.175, 10.09], [3.068, 9.891, 16.168], [9.289, 7.494, 12.617], [7.028, 0.777, 17.084], [7.25, 1.856, 10.813], [8.296, 3.065, 10.548], [0.121, 3.906, 9.119], [8.699, 10.322, 7.993], [7.53, 8.312, 9.272], [6.405, 5.035, 10.665], [6.58, 0.394, 14.693], [0.406, 6.584, 9.527], [1.461, 1.785, 9.721], [2.088, 3.343, 7.483], [2.182, 6.578, 12.475], [8.366, 9.718, 9.465], [4.742, 3.042, 9.209], [8.884, 5.561, 10.394], [7.348, 1.639, 12.428], [5.295, 6.881, 6.514], [7.674, 8.96, 17.665], [7.676, 0.08, 23.665], [7.348, 8.83, 21.852], [8.916, 7.358, 17.343], [7.878, 6.984, 14.232], [10.063, 5.616, 17.174], [10.116, 0.085, 23.614], [4.819, 8.837, 21.656], [4.57, 0.121, 16.298], [3.59, 4.166, 17.914], [0.985, 3.58, 22.141], [2.425, 3.579, 23.667], [4.866, 7.085, 23.614], [8.821, 5.33, 23.241], [5.107, 2.662, 17.549], [7.676, 3.58, 23.669], [2.098, 1.83, 21.853], [0.873, 1.603, 16.301], [8.53, 4.291, 16.12], [0.041, 1.484, 18.117], [6.798, 5.242, 19.156], [6.043, 0.054, 19.942], [2.426, 0.079, 23.667], [5.013, 4.328, 12.701], [10.42, 3.343, 15.842], [9.082, 8.163, 15.404], [7.348, 1.832, 21.854], [3.57, 5.33, 23.242], [3.571, 8.829, 23.241], [6.235, 3.582, 22.142], [7.064, 3.183, 15.329], [0.08, 5.386, 19.348], [1.48, 8.891, 19.161], [2.098, 8.83, 21.852], [2.072, 0.219, 15.127], [6.136, 7.11, 19.97], [6.213, 3.569, 20.025], [9.163, 5.322, 14.252], [5.236, 8.492, 17.556], [0.792, 3.611, 19.963], [6.257, 8.114, 15.145], [3.27, 8.136, 19.257], [5.08, 1.816, 19.559], [0.984, 0.08, 22.141], [8.822, 1.831, 23.242], [10.116, 3.586, 23.611], [10.07, 1.838, 21.657], [8.643, 6.274, 19.124], [7.676, 7.08, 23.666], [0.986, 7.081, 22.139], [8.821, 8.83, 23.241], [2.425, 7.079, 23.665], [10.07, 8.84, 21.655], [10.069, 5.339, 21.656], [5.063, 8.73, 19.605], [2.094, 9.994, 17.471], [9.922, 0.3, 15.813], [1.204, 5.245, 16.007], [2.098, 5.329, 21.852], [1.795, 1.869, 19.364], [6.235, 7.08, 22.141], [3.491, 0.719, 19.353], [6.235, 0.08, 22.14], [1.456, 4.309, 14.08], [7.348, 5.33, 21.855], [10.117, 7.086, 23.612], [0.874, 7.043, 19.956], [3.571, 1.83, 23.243], [4.82, 1.836, 21.658], [4.866, 3.584, 23.614], [4.866, 0.082, 23.613], [4.819, 5.339, 21.657], [10.292, 8.69, 17.96], [1.88, 5.287, 17.956], [2.21, 2.274, 12.292], [0.457, 4.726, 11.559], [4.554, 6.886, 16.301], [0.13, 9.723, 12.978], [6.289, 9.538, 16.394], [5.767, 1.992, 15.884], [0.398, 3.064, 12.782], [7.893, 4.062, 17.931], [2.286, 2.593, 17.358], [1.032, 0.086, 20.056], [0.967, 6.973, 15.106], [3.459, 3.965, 13.822], [9.055, 0.083, 17.719], [3.372, 5.138, 15.768], [3.463, 3.267, 19.616], [0.351, 6.21, 13.175], [0.432, 9.125, 14.947], [3.265, 8.372, 15.676], [5.459, 10.457, 12.386], [5.166, 5.517, 17.865]]}, "run_times": ["melt and quench of 2 cells with the learned potential PET-MAD, 64 runs (166 atoms): 2,047 to 6,101 s each on 4 vCPUs (AMD EPYC, Intel Xeon).", "r²SCAN relaxation, 128 runs (166 atoms): 127 to 1,337 s each on 16 vCPUs (AMD EPYC, Intel Xeon).", "HSE06 single point, 4 runs (166 atoms): 655 to 1,292 s each on 16 vCPUs (AMD EPYC, Intel Xeon)."]}